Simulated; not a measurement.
{"formula": "Sr3ScTi2O9", "space_group": "P-3m1", "property": "Bader charges", "method": {"name": "r²SCAN, with Bader's analysis of the density", "program": "our DFT code", "known_error": "In our tests on over 100 crystals, our DFT code's and VASP's mean charges of an element differed by 0.01 e in the median, and by about 0.3 e at most, in perchlorates, where our DFT code's match a calculation with all the electrons."}, "notes": ["A Bader charge is not an oxidation state: in a salt it's usually smaller, and in an alloy it also counts how the atoms share the space.", "Our own script averages the atoms' charges, and gives any maximum of the density on a bond between two like atoms of a non-metal or metalloid to those atoms.", "Electrons between the atoms, as in an electride, count as an atom's unless the density has a maximum there.", "The remaining notes are on the crystal's structure and ground state.", "r²SCAN can give a metal moments that are too large, or that the real one lacks, and can choose the wrong order."], "caution": "The crystal's structure or ground state is in some doubt; see the notes after the results.", "structure": {"cell": {"a": 5.615, "c": 6.89}, "sites": [["Sr", "1a", 0, 0, 0], ["Sr", "2d", "1/3", "2/3", 0.3293], ["Sc", "1b", 0, 0, 0.5], ["Ti", "2d", "1/3", "2/3", 0.8314], ["O", "3e", 0.5, 0, 0], ["O", "6i", 0.1716, 0.8284, 0.6752]], "relaxed_in": "r²SCAN", "starting_structure": "a calculated one from the Alexandria database"}, "values": {"mean_charges_e": {"Sr": 1.64, "Sc": 2.08, "Ti": 2.34, "O": -1.3}, "mean_basin_volumes_Å3": {"Sr": 16.2, "Sc": 7.8, "Ti": 6.6, "O": 13.2}}, "ground_state": {"method": "r²SCAN", "program": "our DFT code", "energy_above_hull_meV_per_atom": 38, "magnetic_order": "ferromagnetic", "kind_of_order_is_decided_in_this_method": false}, "notes_on_the_results": {"notes": ["The remaining notes are on the crystal's structure and ground state.", "The magnetic order is undecided, since the lowest states are too close to rank with confidence.", "The ground state's Fermi level lies about 0.3 eV below a gap of about 2.8 eV, with 1 hole between them for every 15 atoms. The crystal's carriers and moments are those of holes in its anions' p bands. A functional without exact exchange spreads such holes too far, and so can a hybrid on the same symmetric structure. A real crystal would probably trap them, on single anions or in bonds between two, and not be a magnetic metal."]}, "run_times": {"this_property": ["Our DFT code, r²SCAN single point with Bader charges (15 atoms, 525 k-points, spin-polarised): 23 s on 16 vCPUs (AMD EPYC)."]}}